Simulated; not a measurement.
{"material": "amorphous B₀.₇Al₀.₃O₁.₅ on 4H-SiC", "family": "amorphous insulators on GaN and silicon carbide", "design": {"channel": "4H-SiC", "host": "B", "guest": "Al", "share": 0.3, "nitrogen": 0}, "what": "one periodic stack of amorphous B₀.₇Al₀.₃O₁.₅ and 4H-SiC(0001), with two interfaces", "formula": "Al15B35C120H24O87Si120", "method": "Quenched from the melt with the learned potential PET-MAD, and partly relaxed in r²SCAN with the channel's inner planes held. The barriers use this stack's line-up, HSE06 edges for the channel, and dielectric-dependent PBE0 edges for the vibrating glass. The channel is two mirrored halves, whose backs are capped with hydrogen and face each other across a gap.", "check_against_measurements": {"summary": "Barriers for holes were compared with 18 photoemission values from three groups, mostly of simple oxides on GaN. A change of insulator within one group's values was 0.63 eV off, against 1.03 eV for predicting no change, but among the metal oxides alone it was hardly better than predicting no change. Barriers for electrons failed the same check (1.6 eV off, no better than no change), and oxynitrides, the interface's own dipole and the other properties are unchecked.", "properties": {"barrier for holes": {"bar": "missed, with an error in a change of 0.63 eV, where 0.5 was allowed and predicting no change gives 1.03", "least_change_taken_as_resolved": "0.65 eV"}}, "failed": {"barrier for electrons": "an error in a change of 1.63 eV, against a bar of 0.50 and 1.60 for predicting no change"}}, "known_limit": "Against 12 measured cases on GaN and SiC, ten of this method's conduction edges were within about 0.8 eV, as often high as low. MgO's was about 3 eV too low, and that of an oxide of Al and Ti 1.5 eV too high. So a change in the barrier for electrons between insulators was no better than predicting none.", "caveats": ["By our own rule, a cell is partly crystallised if its cations' strongest Bragg peak is over half a perfect crystal's. Glassy ones have 0.15 to 0.4 of it, and some lie between.", "The hybrid's gaps of these glasses can miss those of real films by about 2 eV either way. Silica's is 9.9 eV against a measured 8.9 (Afanas'ev and Stesmans, 2000), and MgO's barriers on GaN are 2.3 eV for holes and 0.1 for electrons, against a measured 1.2 and 2.8 (Supardan and colleagues, 2019)."], "quench_ps": 13.8, "partly_crystallised": false, "strongest_bragg_peak_of_the_cations": 0.169, "barriers_ev": {"electrons": 2.191, "holes": 3.91}, "r2scan_gap_at_one_k_point_ev": 3.017, "largest_force_left_ev_angstrom": 0.356, "structure_from_learned_potential": {"lattice_angstrom": [[9.228, 5.328, 0.0], [-9.228, 5.328, 0.0], [0.0, 0.0, 47.43]], "sites_fractional": [["Si", 0.0031, 0.5022, 0.5778], ["Si", 0.1709, 0.8389, 0.5778], ["Si", 0.0011, 0.0091, 0.5784], ["Si", 0.1693, 0.3365, 0.5769], ["Si", 0.3347, 0.6686, 0.5778], ["Si", 0.3349, 0.1718, 0.5781], ["Si", 0.5017, 0.5, 0.5779], ["Si", 0.6661, 0.8328, 0.5786], ["Si", 0.4942, 0.0002, 0.5778], ["Si", 0.6717, 0.3391, 0.5784], ["Si", 0.8314, 0.6682, 0.5794], ["Si", 0.8303, 0.166, 0.5769], ["C", 0.1674, 0.6691, 0.5646], ["C", 0.3326, 0.0044, 0.5638], ["C", 0.1684, 0.1699, 0.5642], ["C", 0.3373, 0.503, 0.5642], ["C", 0.5006, 0.836, 0.5651], ["C", 0.5033, 0.3358, 0.5647], ["C", 0.6667, 0.6669, 0.5645], ["C", 0.8316, 0.0001, 0.5645], ["C", 0.6634, 0.1674, 0.5651], ["C", 0.838, 0.5051, 0.565], ["C", 0.0003, 0.8371, 0.5668], ["C", 0.9993, 0.3343, 0.5644], ["Si", 0.1665, 0.6669, 0.5248], ["Si", 0.3332, 0.0009, 0.5245], ["Si", 0.1669, 0.167, 0.5247], ["Si", 0.3345, 0.5007, 0.5247], ["Si", 0.5001, 0.8337, 0.5251], ["Si", 0.5006, 0.3338, 0.5249], ["Si", 0.6664, 0.6663, 0.5249], ["Si", 0.8329, 0.9997, 0.5248], ["Si", 0.6655, 0.1666, 0.525], ["Si", 0.8343, 0.5012, 0.525], ["Si", 0.9998, 0.8339, 0.5256], ["Si", 0.9998, 0.3336, 0.5246], ["C", 0.1667, 0.5, 0.5115], ["C", 0.3333, 0.8333, 0.5115], ["C", 0.1667, 1.0, 0.5115], ["C", 0.3333, 0.3333, 0.5115], ["C", 0.5, 0.6667, 0.5115], ["C", 0.5, 0.1667, 0.5115], ["C", 0.6667, 0.5, 0.5115], ["C", 0.8333, 0.8333, 0.5115], ["C", 0.6667, 1.0, 0.5115], ["C", 0.8333, 0.3333, 0.5115], ["C", 0.0, 0.6667, 0.5115], ["C", 0.0, 0.1667, 0.5115], ["Si", 0.1667, 0.5, 0.4716], ["Si", 0.3333, 0.8333, 0.4716], ["Si", 0.1667, 1.0, 0.4716], ["Si", 0.3333, 0.3333, 0.4716], ["Si", 0.5, 0.6667, 0.4716], ["Si", 0.5, 0.1667, 0.4716], ["Si", 0.6667, 0.5, 0.4716], ["Si", 0.8333, 0.8333, 0.4716], ["Si", 0.6667, 1.0, 0.4716], ["Si", 0.8333, 0.3333, 0.4716], ["Si", 0.0, 0.6667, 0.4716], ["Si", 0.0, 0.1667, 0.4716], ["C", 0.1667, 0.6667, 0.4583], ["C", 0.3333, 0.0, 0.4583], ["C", 0.1667, 0.1667, 0.4583], ["C", 0.3333, 0.5, 0.4583], ["C", 0.5, 0.8333, 0.4583], ["C", 0.5, 0.3333, 0.4583], ["C", 0.6667, 0.6667, 0.4583], ["C", 0.8333, 0.0, 0.4583], ["C", 0.6667, 0.1667, 0.4583], ["C", 0.8333, 0.5, 0.4583], ["C", 0.0, 0.8333, 0.4583], ["C", 0.0, 0.3333, 0.4583], ["Si", 0.1667, 0.6667, 0.4185], ["Si", 0.3333, 0.0, 0.4185], ["Si", 0.1667, 0.1667, 0.4185], ["Si", 0.3333, 0.5, 0.4185], ["Si", 0.5, 0.8333, 0.4185], ["Si", 0.5, 0.3333, 0.4185], ["Si", 0.6667, 0.6667, 0.4185], ["Si", 0.8333, 0.0, 0.4185], ["Si", 0.6667, 0.1667, 0.4185], ["Si", 0.8333, 0.5, 0.4185], ["Si", 0.0, 0.8333, 0.4185], ["Si", 0.0, 0.3333, 0.4185], ["C", 1.0, 0.5, 0.4054], ["C", 0.1667, 0.8333, 0.4054], ["C", 0.0, 0.0, 0.4054], ["C", 0.1667, 0.3333, 0.4054], ["C", 0.3333, 0.6667, 0.4054], ["C", 0.3333, 0.1667, 0.4054], ["C", 0.5, 0.5, 0.4054], ["C", 0.6667, 0.8333, 0.4054], ["C", 0.5, 1.0, 0.4054], ["C", 0.6667, 0.3333, 0.4054], ["C", 0.8333, 0.6667, 0.4054], ["C", 0.8333, 0.1667, 0.4054], ["Si", 1.0, 0.5, 0.3654], ["Si", 0.1667, 0.8333, 0.3654], ["Si", 0.0, 0.0, 0.3654], ["Si", 0.1667, 0.3333, 0.3654], ["Si", 0.3333, 0.6667, 0.3654], ["Si", 0.3333, 0.1667, 0.3654], ["Si", 0.5, 0.5, 0.3654], ["Si", 0.6667, 0.8333, 0.3654], ["Si", 0.5, 1.0, 0.3654], ["Si", 0.6667, 0.3333, 0.3654], ["Si", 0.8333, 0.6667, 0.3654], ["Si", 0.8333, 0.1667, 0.3654], ["C", 0.1667, 0.6667, 0.3521], ["C", 0.3333, 0.0, 0.3521], ["C", 0.1667, 0.1667, 0.3521], ["C", 0.3333, 0.5, 0.3521], ["C", 0.5, 0.8333, 0.3521], ["C", 0.5, 0.3333, 0.3521], ["C", 0.6667, 0.6667, 0.3521], ["C", 0.8333, 0.0, 0.3521], ["C", 0.6667, 0.1667, 0.3521], ["C", 0.8333, 0.5, 0.3521], ["C", 0.0, 0.8333, 0.3521], ["C", 0.0, 0.3333, 0.3521], ["H", 0.1667, 0.6667, 0.3296], ["H", 0.3333, 0.0, 0.3296], ["H", 0.1667, 0.1667, 0.3296], ["H", 0.3333, 0.5, 0.3296], ["H", 0.5, 0.8333, 0.3296], ["H", 0.5, 0.3333, 0.3296], ["H", 0.6667, 0.6667, 0.3296], ["H", 0.8333, 0.0, 0.3296], ["H", 0.6667, 0.1667, 0.3296], ["H", 0.8333, 0.5, 0.3296], ["H", 0.0, 0.8333, 0.3296], ["H", 0.0, 0.3333, 0.3296], ["Si", 0.9975, 0.5, 0.0005], ["Si", 0.1623, 0.8325, 0.9994], ["Si", 0.9921, 0.0, 0.9996], ["Si", 0.1691, 0.3369, 0.9989], ["Si", 0.3353, 0.6695, 0.9995], ["Si", 0.3292, 0.1676, 0.0002], ["Si", 0.503, 0.5037, 0.9997], ["Si", 0.6694, 0.8391, 0.0006], ["Si", 0.4959, 0.0048, 0.9977], ["Si", 0.6666, 0.3324, 0.0007], ["Si", 0.8317, 0.6643, 0.0015], ["Si", 0.8334, 0.1712, 0.0029], ["C", 0.1667, 0.6686, 0.0126], ["C", 0.3291, 0.9992, 0.0128], ["C", 0.1616, 0.1664, 0.0124], ["C", 0.3365, 0.5024, 0.0131], ["C", 0.5007, 0.8387, 0.0118], ["C", 0.5003, 0.3359, 0.0127], ["C", 0.6662, 0.6693, 0.0132], ["C", 0.8321, 0.0027, 0.0148], ["C", 0.6629, 0.1662, 0.0137], ["C", 0.8312, 0.4985, 0.0145], ["C", 0.9978, 0.8348, 0.0127], ["C", 0.0033, 0.3369, 0.0137], ["Si", 0.1669, 0.6673, 0.0527], ["Si", 0.3325, 0.9993, 0.0527], ["Si", 0.1653, 0.1665, 0.0526], ["Si", 0.3341, 0.5003, 0.0529], ["Si", 0.5001, 0.8348, 0.0524], ["Si", 0.5001, 0.3342, 0.0529], ["Si", 0.666, 0.6668, 0.0532], ["Si", 0.8333, 0.0004, 0.0538], ["Si", 0.6653, 0.1662, 0.0533], ["Si", 0.8328, 0.4993, 0.0536], ["Si", 0.0002, 0.8341, 0.0529], ["Si", 0.0014, 0.3343, 0.0532], ["C", 0.1667, 0.5, 0.0662], ["C", 0.3333, 0.8333, 0.0662], ["C", 0.1667, 1.0, 0.0662], ["C", 0.3333, 0.3333, 0.0662], ["C", 0.5, 0.6667, 0.0662], ["C", 0.5, 0.1667, 0.0662], ["C", 0.6667, 0.5, 0.0662], ["C", 0.8333, 0.8333, 0.0662], ["C", 0.6667, 1.0, 0.0662], ["C", 0.8333, 0.3333, 0.0662], ["C", 0.0, 0.6667, 0.0662], ["C", 0.0, 0.1667, 0.0662], ["Si", 0.1667, 0.5, 0.1062], ["Si", 0.3333, 0.8333, 0.1062], ["Si", 0.1667, 1.0, 0.1062], ["Si", 0.3333, 0.3333, 0.1062], ["Si", 0.5, 0.6667, 0.1062], ["Si", 0.5, 0.1667, 0.1062], ["Si", 0.6667, 0.5, 0.1062], ["Si", 0.8333, 0.8333, 0.1062], ["Si", 0.6667, 1.0, 0.1062], ["Si", 0.8333, 0.3333, 0.1062], ["Si", 0.0, 0.6667, 0.1062], ["Si", 0.0, 0.1667, 0.1062], ["C", 0.1667, 0.6667, 0.1195], ["C", 0.3333, 0.0, 0.1195], ["C", 0.1667, 0.1667, 0.1195], ["C", 0.3333, 0.5, 0.1195], ["C", 0.5, 0.8333, 0.1195], ["C", 0.5, 0.3333, 0.1195], ["C", 0.6667, 0.6667, 0.1195], ["C", 0.8333, 0.0, 0.1195], ["C", 0.6667, 0.1667, 0.1195], ["C", 0.8333, 0.5, 0.1195], ["C", 0.0, 0.8333, 0.1195], ["C", 0.0, 0.3333, 0.1195], ["Si", 0.1667, 0.6667, 0.1593], ["Si", 0.3333, 0.0, 0.1593], ["Si", 0.1667, 0.1667, 0.1593], ["Si", 0.3333, 0.5, 0.1593], ["Si", 0.5, 0.8333, 0.1593], ["Si", 0.5, 0.3333, 0.1593], ["Si", 0.6667, 0.6667, 0.1593], ["Si", 0.8333, 0.0, 0.1593], ["Si", 0.6667, 0.1667, 0.1593], ["Si", 0.8333, 0.5, 0.1593], ["Si", 0.0, 0.8333, 0.1593], ["Si", 0.0, 0.3333, 0.1593], ["C", 1.0, 0.5, 0.1724], ["C", 0.1667, 0.8333, 0.1724], ["C", 0.0, 0.0, 0.1724], ["C", 0.1667, 0.3333, 0.1724], ["C", 0.3333, 0.6667, 0.1724], ["C", 0.3333, 0.1667, 0.1724], ["C", 0.5, 0.5, 0.1724], ["C", 0.6667, 0.8333, 0.1724], ["C", 0.5, 1.0, 0.1724], ["C", 0.6667, 0.3333, 0.1724], ["C", 0.8333, 0.6667, 0.1724], ["C", 0.8333, 0.1667, 0.1724], ["Si", 1.0, 0.5, 0.2123], ["Si", 0.1667, 0.8333, 0.2123], ["Si", 0.0, 0.0, 0.2123], ["Si", 0.1667, 0.3333, 0.2123], ["Si", 0.3333, 0.6667, 0.2123], ["Si", 0.3333, 0.1667, 0.2123], ["Si", 0.5, 0.5, 0.2123], ["Si", 0.6667, 0.8333, 0.2123], ["Si", 0.5, 1.0, 0.2123], ["Si", 0.6667, 0.3333, 0.2123], ["Si", 0.8333, 0.6667, 0.2123], ["Si", 0.8333, 0.1667, 0.2123], ["C", 0.1667, 0.6667, 0.2256], ["C", 0.3333, 0.0, 0.2256], ["C", 0.1667, 0.1667, 0.2256], ["C", 0.3333, 0.5, 0.2256], ["C", 0.5, 0.8333, 0.2256], ["C", 0.5, 0.3333, 0.2256], ["C", 0.6667, 0.6667, 0.2256], ["C", 0.8333, 0.0, 0.2256], ["C", 0.6667, 0.1667, 0.2256], ["C", 0.8333, 0.5, 0.2256], ["C", 0.0, 0.8333, 0.2256], ["C", 0.0, 0.3333, 0.2256], ["H", 0.1667, 0.6667, 0.2482], ["H", 0.3333, 0.0, 0.2482], ["H", 0.1667, 0.1667, 0.2482], ["H", 0.3333, 0.5, 0.2482], ["H", 0.5, 0.8333, 0.2482], ["H", 0.5, 0.3333, 0.2482], ["H", 0.6667, 0.6667, 0.2482], ["H", 0.8333, 0.0, 0.2482], ["H", 0.6667, 0.1667, 0.2482], ["H", 0.8333, 0.5, 0.2482], ["H", 0.0, 0.8333, 0.2482], ["H", 0.0, 0.3333, 0.2482], ["B", 0.2081, 0.246, 0.8075], ["B", 0.009, 0.0824, 0.639], ["O", 0.0914, 0.1168, 0.8043], ["O", 0.4311, 0.0679, 0.7455], ["O", 0.0263, 0.8422, 0.7721], ["B", 0.824, 0.9615, 0.9537], ["B", 0.9594, 0.0192, 0.8163], ["B", 0.731, 0.3379, 0.9404], ["O", 0.492, 0.9342, 0.7752], ["Al", 0.4016, 0.1001, 0.9431], ["Al", 0.6381, 0.8937, 0.6897], ["O", 0.4006, 0.4019, 0.9036], ["B", 0.7274, 0.4314, 0.8153], ["Al", 0.5023, 0.3384, 0.6932], ["O", 0.9742, 0.1859, 0.6477], ["O", 0.4128, 0.7227, 0.7463], ["O", 0.4819, 0.2408, 0.9177], ["O", 0.0033, 0.0385, 0.6119], ["O", 0.8889, 0.7795, 0.6802], ["B", 0.1289, 0.841, 0.7888], ["O", 0.631, 0.0728, 0.8395], ["O", 0.0099, 0.4973, 0.6142], ["B", 0.9009, 0.3597, 0.7582], ["B", 0.3286, 0.9046, 0.6254], ["Al", 0.6416, 0.1984, 0.6688], ["O", 0.1918, 0.3577, 0.822], ["O", 0.9161, 0.4592, 0.7381], ["O", 0.5124, 0.4965, 0.6141], ["Al", 0.3368, 0.5101, 0.9502], ["O", 0.4619, 0.9831, 0.6123], ["B", 0.7036, 0.8863, 0.7976], ["B", 0.8848, 0.7845, 0.909], ["O", 0.4684, 0.84, 0.8571], ["B", 0.2772, 0.0371, 0.8726], ["B", 0.575, 0.9284, 0.8386], ["O", 0.8816, 0.5639, 0.6637], ["O", 0.8238, 0.648, 0.9676], ["O", 0.1976, 0.8513, 0.6121], ["O", 0.6779, 0.9957, 0.7234], ["Al", 0.9688, 0.5918, 0.9388], ["O", 0.7565, 0.2373, 0.9279], ["B", 0.0134, 0.5741, 0.7222], ["O", 0.0426, 0.5263, 0.8293], ["O", 0.3095, 0.7662, 0.8951], ["O", 0.3762, 0.2205, 0.717], ["O", 0.3678, 0.3672, 0.6672], ["B", 0.8707, 0.2079, 0.6369], ["Al", 0.6615, 0.6684, 0.6299], ["O", 0.3419, 0.1871, 0.6122], ["O", 0.8492, 0.5634, 0.8126], ["B", 0.4032, 0.27, 0.8996], ["O", 0.7682, 0.2346, 0.7597], ["Al", 0.8456, 0.4598, 0.6344], ["O", 0.7775, 0.4719, 0.9274], ["B", 0.4657, 0.3863, 0.813], ["O", 0.4857, 0.0223, 0.9637], ["Al", 0.4347, 0.3273, 0.6358], ["O", 0.6324, 0.2331, 0.7041], ["O", 0.9568, 0.9908, 0.9649], ["B", 0.7986, 0.1514, 0.9418], ["O", 0.9435, 0.9719, 0.8432], ["O", 0.963, 0.6584, 0.71], ["O", 0.176, 0.3535, 0.6106], ["O", 0.6416, 0.8325, 0.7705], ["O", 0.6135, 0.856, 0.8195], ["B", 0.382, 0.8662, 0.8744], ["O", 0.4409, 0.4554, 0.8356], ["O", 0.8484, 0.9587, 0.7974], ["O", 0.3295, 0.1709, 0.9667], ["O", 0.3177, 0.1811, 0.8784], ["Al", 0.6446, 0.1423, 0.7333], ["O", 0.1826, 0.0183, 0.7388], ["O", 0.0947, 0.7513, 0.8113], ["O", 0.2751, 0.9368, 0.7848], ["Al", 0.3234, 0.6458, 0.7144], ["O", 0.3445, 0.6617, 0.9655], ["B", 0.5022, 0.8225, 0.7633], ["O", 0.8165, 0.2848, 0.6522], ["B", 0.7487, 0.1999, 0.8305], ["O", 0.8152, 0.1623, 0.6109], ["B", 0.3077, 0.4324, 0.8418], ["O", 0.6464, 0.7495, 0.7115], ["B", 0.914, 0.6653, 0.6841], ["B", 0.436, 0.891, 0.6693], ["Al", 0.7508, 0.8839, 0.7373], ["Al", 0.6848, 0.5677, 0.9428], ["O", 0.6236, 0.5164, 0.7018], ["B", 0.6285, 0.6371, 0.6926], ["B", 0.9119, 0.9129, 0.6732], ["O", 0.0381, 0.0087, 0.6591], ["O", 0.7462, 0.7008, 0.9167], ["B", 0.3096, 0.4526, 0.6773], ["O", 0.8374, 0.1832, 0.9692], ["O", 0.3237, 0.8758, 0.6539], ["O", 0.6642, 0.8143, 0.6125], ["O", 0.0086, 0.3861, 0.7771], ["O", 0.2407, 0.9751, 0.9249], ["O", 0.1524, 0.6132, 0.7189], ["O", 0.5118, 0.5176, 0.9623], ["B", 0.0458, 0.9344, 0.7496], ["O", 0.098, 0.5833, 0.9173], ["O", 0.9962, 0.7684, 0.924], ["B", 0.9946, 0.6103, 0.8179], ["O", 0.2246, 0.4893, 0.6621], ["O", 0.9234, 0.8826, 0.8881], ["O", 0.3748, 0.9905, 0.8725], ["O", 0.8116, 0.039, 0.9312], ["O", 0.9818, 0.497, 0.9669], ["O", 0.5787, 0.0067, 0.6673], ["B", 0.1323, 0.8665, 0.9377], ["B", 0.0074, 0.9391, 0.8647], ["O", 0.3473, 0.5038, 0.7039], ["O", 0.5366, 0.2782, 0.6592], ["B", 0.2301, 0.6381, 0.9078], ["O", 0.1381, 0.8141, 0.9642], ["O", 0.3058, 0.5498, 0.9136], ["O", 0.3431, 0.2787, 0.7996], ["O", 0.811, 0.6561, 0.614], ["O", 0.8097, 0.9515, 0.6765], ["O", 0.6969, 0.8577, 0.9662], ["O", 0.319, 0.6591, 0.6118], ["O", 0.6616, 0.3253, 0.9658], ["O", 0.4328, 0.7953, 0.6892], ["O", 0.8808, 0.2139, 0.8273], ["B", 0.3302, 0.4691, 0.8932], ["Al", 0.0197, 0.3727, 0.8128], ["O", 0.7211, 0.3121, 0.8266], ["B", 0.3907, 0.9741, 0.7687], ["O", 0.6925, 0.3598, 0.6123], ["B", 0.3241, 0.1058, 0.733], ["O", 0.6085, 0.6641, 0.6647], ["O", 0.9301, 0.9402, 0.7399], ["O", 0.599, 0.4196, 0.8056], ["Al", 0.1849, 0.5017, 0.628], ["O", 0.1933, 0.3562, 0.965], ["O", 0.1406, 0.9515, 0.8623], ["O", 0.2751, 0.4659, 0.8672]]}, "structure_after_r2scan": {"lattice_angstrom": [[9.228, 5.328, 0.0], [-9.228, 5.328, 0.0], [0.0, 0.0, 47.43]], "sites_fractional": [["Si", 0.0024, 0.4987, 0.5776], ["Si", 0.1707, 0.8357, 0.5777], ["Si", 0.001, 0.0044, 0.5776], ["Si", 0.1666, 0.3318, 0.5768], ["Si", 0.3334, 0.6647, 0.5779], ["Si", 0.3339, 0.1679, 0.5774], ["Si", 0.5007, 0.4967, 0.5777], ["Si", 0.6651, 0.8309, 0.5782], ["Si", 0.4938, 0.9972, 0.5776], ["Si", 0.6711, 0.3362, 0.5782], ["Si", 0.8313, 0.667, 0.5793], ["Si", 0.8313, 0.1636, 0.576], ["C", 0.1667, 0.6662, 0.5647], ["C", 0.3324, 0.0015, 0.5637], ["C", 0.1674, 0.1667, 0.564], ["C", 0.3357, 0.4993, 0.5644], ["C", 0.4994, 0.8331, 0.5651], ["C", 0.503, 0.3334, 0.5646], ["C", 0.6656, 0.6647, 0.5645], ["C", 0.8316, 0.9973, 0.5643], ["C", 0.6635, 0.165, 0.5651], ["C", 0.8374, 0.5029, 0.5652], ["C", 0.0005, 0.8341, 0.5665], ["C", 0.9988, 0.332, 0.564], ["Si", 0.1664, 0.6664, 0.5248], ["Si", 0.3331, 0.0004, 0.5245], ["Si", 0.1668, 0.1666, 0.5246], ["Si", 0.3344, 0.5001, 0.5247], ["Si", 0.4998, 0.8331, 0.525], ["Si", 0.5007, 0.3335, 0.5248], ["Si", 0.6662, 0.666, 0.5249], ["Si", 0.8327, 0.999, 0.5246], ["Si", 0.6652, 0.1661, 0.5249], ["Si", 0.8344, 0.5009, 0.525], ["Si", 1.0, 0.8332, 0.5254], ["Si", 0.9997, 0.3332, 0.5244], ["C", 0.1667, 0.5, 0.5115], ["C", 0.3333, 0.8333, 0.5115], ["C", 0.1667, 1.0, 0.5115], ["C", 0.3333, 0.3333, 0.5115], ["C", 0.5, 0.6667, 0.5115], ["C", 0.5, 0.1667, 0.5115], ["C", 0.6667, 0.5, 0.5115], ["C", 0.8333, 0.8333, 0.5115], ["C", 0.6667, 1.0, 0.5115], ["C", 0.8333, 0.3333, 0.5115], ["C", 0.0, 0.6667, 0.5115], ["C", 0.0, 0.1667, 0.5115], ["Si", 0.1667, 0.5, 0.4716], ["Si", 0.3333, 0.8333, 0.4716], ["Si", 0.1667, 1.0, 0.4716], ["Si", 0.3333, 0.3333, 0.4716], ["Si", 0.5, 0.6667, 0.4716], ["Si", 0.5, 0.1667, 0.4716], ["Si", 0.6667, 0.5, 0.4716], ["Si", 0.8333, 0.8333, 0.4716], ["Si", 0.6667, 1.0, 0.4716], ["Si", 0.8333, 0.3333, 0.4716], ["Si", 0.0, 0.6667, 0.4716], ["Si", 0.0, 0.1667, 0.4716], ["C", 0.1667, 0.6667, 0.4583], ["C", 0.3333, 0.0, 0.4583], ["C", 0.1667, 0.1667, 0.4583], ["C", 0.3333, 0.5, 0.4583], ["C", 0.5, 0.8333, 0.4583], ["C", 0.5, 0.3333, 0.4583], ["C", 0.6667, 0.6667, 0.4583], ["C", 0.8333, 0.0, 0.4583], ["C", 0.6667, 0.1667, 0.4583], ["C", 0.8333, 0.5, 0.4583], ["C", 0.0, 0.8333, 0.4583], ["C", 0.0, 0.3333, 0.4583], ["Si", 0.1667, 0.6667, 0.4185], ["Si", 0.3333, 0.0, 0.4185], ["Si", 0.1667, 0.1667, 0.4185], ["Si", 0.3333, 0.5, 0.4185], ["Si", 0.5, 0.8333, 0.4185], ["Si", 0.5, 0.3333, 0.4185], ["Si", 0.6667, 0.6667, 0.4185], ["Si", 0.8333, 0.0, 0.4185], ["Si", 0.6667, 0.1667, 0.4185], ["Si", 0.8333, 0.5, 0.4185], ["Si", 0.0, 0.8333, 0.4185], ["Si", 0.0, 0.3333, 0.4185], ["C", 1.0, 0.5, 0.4054], ["C", 0.1667, 0.8333, 0.4054], ["C", 0.0, 0.0, 0.4054], ["C", 0.1667, 0.3333, 0.4054], ["C", 0.3333, 0.6667, 0.4054], ["C", 0.3333, 0.1667, 0.4054], ["C", 0.5, 0.5, 0.4054], ["C", 0.6667, 0.8333, 0.4054], ["C", 0.5, 1.0, 0.4054], ["C", 0.6667, 0.3333, 0.4054], ["C", 0.8333, 0.6667, 0.4054], ["C", 0.8333, 0.1667, 0.4054], ["Si", 1.0, 0.5, 0.3654], ["Si", 0.1667, 0.8333, 0.3654], ["Si", 0.0, 0.0, 0.3654], ["Si", 0.1667, 0.3333, 0.3654], ["Si", 0.3333, 0.6667, 0.3654], ["Si", 0.3333, 0.1667, 0.3654], ["Si", 0.5, 0.5, 0.3654], ["Si", 0.6667, 0.8333, 0.3654], ["Si", 0.5, 1.0, 0.3654], ["Si", 0.6667, 0.3333, 0.3654], ["Si", 0.8333, 0.6667, 0.3654], ["Si", 0.8333, 0.1667, 0.3654], ["C", 0.1667, 0.6667, 0.3521], ["C", 0.3333, 0.0, 0.3521], ["C", 0.1667, 0.1667, 0.3521], ["C", 0.3333, 0.5, 0.3521], ["C", 0.5, 0.8333, 0.3521], ["C", 0.5, 0.3333, 0.3521], ["C", 0.6667, 0.6667, 0.3521], ["C", 0.8333, 0.0, 0.3521], ["C", 0.6667, 0.1667, 0.3521], ["C", 0.8333, 0.5, 0.3521], ["C", 0.0, 0.8333, 0.3521], ["C", 0.0, 0.3333, 0.3521], ["H", 0.1667, 0.6667, 0.3296], ["H", 0.3333, 0.0, 0.3296], ["H", 0.1667, 0.1667, 0.3296], ["H", 0.3333, 0.5, 0.3296], ["H", 0.5, 0.8333, 0.3296], ["H", 0.5, 0.3333, 0.3296], ["H", 0.6667, 0.6667, 0.3296], ["H", 0.8333, 0.0, 0.3296], ["H", 0.6667, 0.1667, 0.3296], ["H", 0.8333, 0.5, 0.3296], ["H", 0.0, 0.8333, 0.3296], ["H", 0.0, 0.3333, 0.3296], ["Si", 0.9984, 0.5, 0.9998], ["Si", 0.1633, 0.832, 1.0], ["Si", 0.9926, 0.998, 0.9996], ["Si", 0.1683, 0.3342, 0.999], ["Si", 0.3346, 0.6678, 0.9991], ["Si", 0.3292, 0.1646, 0.9996], ["Si", 0.5037, 0.5021, 0.9999], ["Si", 0.6693, 0.8368, 0.0007], ["Si", 0.4964, 0.0017, 0.9983], ["Si", 0.6665, 0.3304, 0.0006], ["Si", 0.8314, 0.6636, 0.0015], ["Si", 0.8336, 0.1696, 0.0027], ["C", 0.167, 0.6672, 0.0125], ["C", 0.3301, 0.9984, 0.0131], ["C", 0.1624, 0.1647, 0.0122], ["C", 0.3361, 0.5009, 0.0128], ["C", 0.5003, 0.8357, 0.0118], ["C", 0.4998, 0.3336, 0.0123], ["C", 0.6659, 0.6678, 0.0134], ["C", 0.8323, 0.0017, 0.0146], ["C", 0.6637, 0.1649, 0.0136], ["C", 0.8317, 0.4973, 0.014], ["C", 0.998, 0.8336, 0.0128], ["C", 0.003, 0.336, 0.0133], ["Si", 0.167, 0.6668, 0.0526], ["Si", 0.3326, 0.9993, 0.0528], ["Si", 0.1653, 0.1659, 0.0525], ["Si", 0.3341, 0.5001, 0.0528], ["Si", 0.4999, 0.8341, 0.0524], ["Si", 0.5, 0.3337, 0.0528], ["Si", 0.6658, 0.6665, 0.0533], ["Si", 0.8333, 0.0002, 0.0537], ["Si", 0.6655, 0.166, 0.0532], ["Si", 0.833, 0.4989, 0.0533], ["Si", 0.0, 0.8339, 0.0529], ["Si", 0.0012, 0.3343, 0.053], ["C", 0.1667, 0.5, 0.0662], ["C", 0.3333, 0.8333, 0.0662], ["C", 0.1667, 1.0, 0.0662], ["C", 0.3333, 0.3333, 0.0662], ["C", 0.5, 0.6667, 0.0662], ["C", 0.5, 0.1667, 0.0662], ["C", 0.6667, 0.5, 0.0662], ["C", 0.8333, 0.8333, 0.0662], ["C", 0.6667, 1.0, 0.0662], ["C", 0.8333, 0.3333, 0.0662], ["C", 0.0, 0.6667, 0.0662], ["C", 0.0, 0.1667, 0.0662], ["Si", 0.1667, 0.5, 0.1062], ["Si", 0.3333, 0.8333, 0.1062], ["Si", 0.1667, 1.0, 0.1062], ["Si", 0.3333, 0.3333, 0.1062], ["Si", 0.5, 0.6667, 0.1062], ["Si", 0.5, 0.1667, 0.1062], ["Si", 0.6667, 0.5, 0.1062], ["Si", 0.8333, 0.8333, 0.1062], ["Si", 0.6667, 1.0, 0.1062], ["Si", 0.8333, 0.3333, 0.1062], ["Si", 0.0, 0.6667, 0.1062], ["Si", 0.0, 0.1667, 0.1062], ["C", 0.1667, 0.6667, 0.1195], ["C", 0.3333, 0.0, 0.1195], ["C", 0.1667, 0.1667, 0.1195], ["C", 0.3333, 0.5, 0.1195], ["C", 0.5, 0.8333, 0.1195], ["C", 0.5, 0.3333, 0.1195], ["C", 0.6667, 0.6667, 0.1195], ["C", 0.8333, 0.0, 0.1195], ["C", 0.6667, 0.1667, 0.1195], ["C", 0.8333, 0.5, 0.1195], ["C", 0.0, 0.8333, 0.1195], ["C", 0.0, 0.3333, 0.1195], ["Si", 0.1667, 0.6667, 0.1593], ["Si", 0.3333, 0.0, 0.1593], ["Si", 0.1667, 0.1667, 0.1593], ["Si", 0.3333, 0.5, 0.1593], ["Si", 0.5, 0.8333, 0.1593], ["Si", 0.5, 0.3333, 0.1593], ["Si", 0.6667, 0.6667, 0.1593], ["Si", 0.8333, 0.0, 0.1593], ["Si", 0.6667, 0.1667, 0.1593], ["Si", 0.8333, 0.5, 0.1593], ["Si", 0.0, 0.8333, 0.1593], ["Si", 0.0, 0.3333, 0.1593], ["C", 1.0, 0.5, 0.1724], ["C", 0.1667, 0.8333, 0.1724], ["C", 0.0, 0.0, 0.1724], ["C", 0.1667, 0.3333, 0.1724], ["C", 0.3333, 0.6667, 0.1724], ["C", 0.3333, 0.1667, 0.1724], ["C", 0.5, 0.5, 0.1724], ["C", 0.6667, 0.8333, 0.1724], ["C", 0.5, 1.0, 0.1724], ["C", 0.6667, 0.3333, 0.1724], ["C", 0.8333, 0.6667, 0.1724], ["C", 0.8333, 0.1667, 0.1724], ["Si", 1.0, 0.5, 0.2123], ["Si", 0.1667, 0.8333, 0.2123], ["Si", 0.0, 0.0, 0.2123], ["Si", 0.1667, 0.3333, 0.2123], ["Si", 0.3333, 0.6667, 0.2123], ["Si", 0.3333, 0.1667, 0.2123], ["Si", 0.5, 0.5, 0.2123], ["Si", 0.6667, 0.8333, 0.2123], ["Si", 0.5, 1.0, 0.2123], ["Si", 0.6667, 0.3333, 0.2123], ["Si", 0.8333, 0.6667, 0.2123], ["Si", 0.8333, 0.1667, 0.2123], ["C", 0.1667, 0.6667, 0.2256], ["C", 0.3333, 0.0, 0.2256], ["C", 0.1667, 0.1667, 0.2256], ["C", 0.3333, 0.5, 0.2256], ["C", 0.5, 0.8333, 0.2256], ["C", 0.5, 0.3333, 0.2256], ["C", 0.6667, 0.6667, 0.2256], ["C", 0.8333, 0.0, 0.2256], ["C", 0.6667, 0.1667, 0.2256], ["C", 0.8333, 0.5, 0.2256], ["C", 0.0, 0.8333, 0.2256], ["C", 0.0, 0.3333, 0.2256], ["H", 0.1667, 0.6667, 0.2482], ["H", 0.3333, 0.0, 0.2482], ["H", 0.1667, 0.1667, 0.2482], ["H", 0.3333, 0.5, 0.2482], ["H", 0.5, 0.8333, 0.2482], ["H", 0.5, 0.3333, 0.2482], ["H", 0.6667, 0.6667, 0.2482], ["H", 0.8333, 0.0, 0.2482], ["H", 0.6667, 0.1667, 0.2482], ["H", 0.8333, 0.5, 0.2482], ["H", 0.0, 0.8333, 0.2482], ["H", 0.0, 0.3333, 0.2482], ["B", 0.2209, 0.2166, 0.808], ["B", 0.9921, 0.047, 0.6389], ["O", 0.1056, 0.0874, 0.8038], ["O", 0.4395, 0.0506, 0.7448], ["O", 0.0398, 0.8115, 0.7706], ["B", 0.8241, 0.9563, 0.9538], ["B", 0.9723, 0.9888, 0.8155], ["B", 0.7234, 0.3272, 0.9399], ["O", 0.505, 0.9191, 0.7739], ["Al", 0.4002, 0.0851, 0.9435], ["Al", 0.6342, 0.859, 0.6878], ["O", 0.4098, 0.38, 0.902], ["B", 0.7417, 0.4078, 0.8149], ["Al", 0.4995, 0.3162, 0.6915], ["O", 0.9464, 0.1391, 0.6495], ["O", 0.4231, 0.7048, 0.7466], ["O", 0.4888, 0.2197, 0.9173], ["O", 0.0044, 0.0262, 0.6114], ["O", 0.8933, 0.7549, 0.6852], ["B", 0.1441, 0.8147, 0.7875], ["O", 0.6335, 0.0432, 0.8365], ["O", 0.0086, 0.4883, 0.6141], ["B", 0.9003, 0.3219, 0.7574], ["B", 0.3298, 0.8971, 0.6252], ["Al", 0.6373, 0.1714, 0.6682], ["O", 0.1984, 0.3253, 0.8218], ["O", 0.9161, 0.4168, 0.7361], ["O", 0.5129, 0.4916, 0.6143], ["Al", 0.3374, 0.5047, 0.9512], ["O", 0.4627, 0.9789, 0.6123], ["B", 0.7187, 0.8655, 0.7947], ["B", 0.8967, 0.7723, 0.9092], ["O", 0.4709, 0.8093, 0.8535], ["B", 0.2916, 0.0137, 0.8719], ["B", 0.5803, 0.8989, 0.8353], ["O", 0.8798, 0.547, 0.6629], ["O", 0.8194, 0.6488, 0.9679], ["O", 0.199, 0.8458, 0.6121], ["O", 0.6672, 0.9687, 0.7214], ["Al", 0.9709, 0.5642, 0.9343], ["O", 0.7534, 0.2288, 0.9277], ["B", 0.0192, 0.5379, 0.7224], ["O", 0.0562, 0.4952, 0.8278], ["O", 0.3092, 0.7339, 0.8913], ["O", 0.3802, 0.2033, 0.7168], ["O", 0.3705, 0.3508, 0.6657], ["B", 0.8644, 0.1855, 0.6368], ["Al", 0.66, 0.6669, 0.6287], ["O", 0.3411, 0.1798, 0.6114], ["O", 0.8662, 0.5369, 0.811], ["B", 0.4133, 0.2486, 0.8986], ["O", 0.7659, 0.1999, 0.7592], ["Al", 0.8443, 0.4385, 0.6345], ["O", 0.7759, 0.4623, 0.9267], ["B", 0.4778, 0.3645, 0.8146], ["O", 0.4876, 0.014, 0.9641], ["Al", 0.4433, 0.3158, 0.6346], ["O", 0.6299, 0.2078, 0.7032], ["O", 0.957, 0.9875, 0.9647], ["B", 0.7975, 0.1447, 0.9418], ["O", 0.9566, 0.9456, 0.8426], ["O", 0.9719, 0.6227, 0.7095], ["O", 0.1659, 0.3419, 0.6106], ["O", 0.6635, 0.8284, 0.7672], ["O", 0.6248, 0.8316, 0.8165], ["B", 0.3888, 0.8378, 0.8716], ["O", 0.447, 0.4347, 0.836], ["O", 0.8632, 0.9281, 0.7966], ["O", 0.3278, 0.1602, 0.9659], ["O", 0.3326, 0.1587, 0.877], ["Al", 0.6432, 0.1162, 0.7321], ["O", 0.1916, 0.9913, 0.7374], ["O", 0.1147, 0.7195, 0.8087], ["O", 0.2879, 0.9213, 0.7844], ["Al", 0.3319, 0.626, 0.7154], ["O", 0.3415, 0.6566, 0.9649], ["B", 0.522, 0.8117, 0.7613], ["O", 0.8132, 0.2651, 0.6521], ["B", 0.7548, 0.1698, 0.8289], ["O", 0.8212, 0.1589, 0.61], ["B", 0.3109, 0.4042, 0.842], ["O", 0.6385, 0.718, 0.7128], ["B", 0.9161, 0.6377, 0.6851], ["B", 0.4361, 0.8687, 0.6684], ["Al", 0.7736, 0.8806, 0.7306], ["Al", 0.6883, 0.5651, 0.943], ["O", 0.6257, 0.498, 0.6955], ["B", 0.6308, 0.6238, 0.6917], ["B", 0.9167, 0.8868, 0.6779], ["O", 0.0171, 0.9645, 0.6576], ["O", 0.7569, 0.6947, 0.9159], ["B", 0.3108, 0.4346, 0.6764], ["O", 0.8382, 0.18, 0.9689], ["O", 0.3261, 0.8634, 0.6537], ["O", 0.6612, 0.8136, 0.6123], ["O", 0.0084, 0.3487, 0.7761], ["O", 0.246, 0.9572, 0.9236], ["O", 0.1592, 0.5805, 0.7219], ["O", 0.5121, 0.5143, 0.9618], ["B", 0.0559, 0.9073, 0.749], ["O", 0.0961, 0.5489, 0.913], ["O", 0.0039, 0.7467, 0.924], ["B", 0.0111, 0.5807, 0.8159], ["O", 0.2238, 0.4705, 0.6617], ["O", 0.9461, 0.8747, 0.8889], ["O", 0.3882, 0.9657, 0.8714], ["O", 0.811, 0.0332, 0.931], ["O", 0.9884, 0.4997, 0.9659], ["O", 0.5828, 0.979, 0.6655], ["B", 0.1389, 0.8529, 0.9379], ["B", 0.0236, 0.9194, 0.8645], ["O", 0.3531, 0.4849, 0.7029], ["O", 0.5308, 0.2496, 0.6583], ["B", 0.2317, 0.6085, 0.9049], ["O", 0.1463, 0.8188, 0.9652], ["O", 0.3118, 0.5276, 0.9129], ["O", 0.3584, 0.252, 0.8012], ["O", 0.8099, 0.66, 0.6137], ["O", 0.8297, 0.9366, 0.689], ["O", 0.6968, 0.8537, 0.9661], ["O", 0.3178, 0.6512, 0.612], ["O", 0.6588, 0.3213, 0.9654], ["O", 0.4286, 0.7714, 0.6884], ["O", 0.8859, 0.1808, 0.8264], ["B", 0.3353, 0.444, 0.8929], ["Al", 0.0252, 0.3382, 0.8117], ["O", 0.7325, 0.2857, 0.8252], ["B", 0.403, 0.9575, 0.7683], ["O", 0.6897, 0.3555, 0.6125], ["B", 0.332, 0.0861, 0.7324], ["O", 0.6226, 0.684, 0.6649], ["O", 0.9418, 0.9167, 0.7405], ["O", 0.6137, 0.4044, 0.808], ["Al", 0.1849, 0.4932, 0.6279], ["O", 0.1922, 0.3508, 0.9649], ["O", 0.155, 0.9288, 0.8614], ["O", 0.2739, 0.4348, 0.8672]]}, "definitions": "The barrier for holes is the channel's valence edge less the insulator's, and that for electrons is the insulator's conduction edge less the channel's. By our own rule, the glass's valence edge passes over one filled level for every 20 anions, which in oxides usually puts it 0.2 to 0.7 eV under the highest, and with nitrogen can put it further. Its conduction edge passes over up to as many empty levels that are spread over fewer than ten atoms.", "run_times": ["r²SCAN and HSE06 on the channel's crystal (8 atoms): 8 s on 16 vCPUs (Intel Xeon).", "melt, quench and vibrations of the glass with PET-MAD, 6 runs (125 atoms): 2,327 to 3,425 s each on 4 vCPUs (AMD EPYC).", "r²SCAN relaxation of the glass in the DFT code, 6 runs (125 atoms): 206 to 721 s each on 16 vCPUs (AMD EPYC, Intel Xeon).", "levels of the glass in the DFT code, once with HSE06 and twice with dielectric-dependent PBE0, 6 runs (125 atoms): 221 to 334 s each on 16 vCPUs (AMD EPYC).", "melt and quench of the insulator on the channel with PET-MAD, 10 runs (305 atoms): 788 to 6,338 s each on 16 vCPUs (AMD EPYC, Intel Xeon).", "r²SCAN relaxation of the stack in the DFT code, 10 runs (401 atoms): 216 to 737 s each on 16 vCPUs (AMD EPYC, Intel Xeon)."]}